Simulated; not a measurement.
{"formula": "K3SbS4", "space_group": "Cmc2_1", "property": "the electronic and static permittivities, Born charges and optical vibrations at Γ", "method": {"name": "the dielectric response, starting from the crystal as relaxed in r²SCAN+D4", "program": "our DFT code", "run_in": "r²SCAN+D4", "as_run": ["Our DFT code calculated the response to a field by perturbation theory in r²SCAN, and the vibrations at Γ from displacements in r²SCAN+D4, for the relaxed crystal."], "by_quantity": ["birefringence: r²SCAN, of the electrons alone, at long wavelengths; in size", "electronic permittivity: r²SCAN", "refractive index: r²SCAN, of the electrons alone, at long wavelengths"], "in_general": "Perturbation theory gives the electronic permittivity and, except in most magnets, the Born charges. Where it can't take the ground state's functional, another stands in. Harmonic vibrations give the ions' part. Against measurements, r²SCAN's electronic permittivity was typically 5% off (HSE06's 2%), at worst 31% high or 66% low, and the top frequency 3%. Across 120 crystals, r²SCAN's static permittivity was typically 4% off below 20, and 21% above. Our DFT code gives the electrons' response and force constants. A repeat uses VASP. Our own scripts take slopes where runs give only forces or Berry phases, impose symmetry and sum rules, find the modes, and apply Gonze and Lee's formulas."}, "notes": ["Our DFT code calculated the response to a field by perturbation theory in r²SCAN, and the vibrations at Γ from displacements in r²SCAN+D4, for the relaxed crystal."], "structure": {"cell": {"a": 10.642, "b": 11.292, "c": 7.672}, "sites": [["K", "4a", 0, 0.2005, 0], ["K", "8b", 0.2222, 0.4679, 0.008], ["Sb", "4a", 0, 0.2559, 0.501], ["S", "4a", 0, 0.0711, 0.3586], ["S", "4a", 0, 0.4094, 0.2934], ["S", "8b", 0.1798, 0.2719, 0.6766]], "relaxed_in": "r²SCAN+D4", "starting_structure": "a measured one from the Crystallography Open Database"}, "values": {"electronic_permittivity": "3.66 (in r²SCAN)", "static_permittivity": 7.1, "refractive_index": "1.912 (in r²SCAN)", "birefringence": "0.018 (in r²SCAN)", "lowest_optical_vibration_at_Γ_in_cm⁻¹": 20, "highest_vibration_at_Γ_without_the_longitudinal_shift_in_cm⁻¹": 378, "highest_vibration_at_Γ_with_the_longitudinal_shift_in_cm⁻¹": 389}, "notes_on_the_results": {"notes": ["Electronic permittivity ε∞, with the ions held: 3.69 along a, 3.62 along b and 3.66 along c, with a mean of 3.66. Well below the gap and above the vibrations, the mean gives a refractive index of 1.912, and the birefringence is 0.018.", "Born charges in e, as means over directions: K1 +1.18 (principal values +1.06, +1.11 and +1.37), K2 +1.18 (principal values +1.05, +1.08 and +1.39), Sb +2.89, S1 −1.65 (principal values −2.26, −1.40 and −1.30), S2 −1.63 (principal values −2.24, −1.32 and −1.32), S3 −1.57 (principal values −2.11, −1.34 and −1.26). For a shift and a field along c they are +1.37, +1.09, +2.90, −1.42, −1.87 and −1.58.", "Static permittivity, with the ions free and the cell held: 7.74 along a, 6.54 along b and 6.90 along c, with a mean of 7.06. Of the 3.40 that the ions add to the mean, 0.71 comes from the vibration at 64 cm⁻¹ (kinetic energy 82% K and 11% Sb), 0.43 from that at 195 cm⁻¹ (72% S and 18% K) and 0.40 from that at 195 cm⁻¹ (74% S and 18% K). The lowest vibration that adds 0.1 or more is at 50 cm⁻¹ (49% K, 27% S and 24% Sb), and adds 0.10. The polar vibrations' mean frequency, weighted by what each adds and taken over inverse squares, is 95 cm⁻¹.", "Optical vibrations at Γ, without the longitudinal shift, run from 20 to 378 cm⁻¹, and number 45. The lowest one's kinetic energy is 74% K and 21% S, and the highest one's 73% S and 27% Sb. With the field that a long polar wave brings, the highest frequency in any direction is 389 cm⁻¹."]}, "run_times": {"this_calculation": ["Our DFT code, r²SCAN+D4 finite-difference Γ-point phonons with their ground state (16 atoms, 32 k-points): 1.7 min on 16 vCPUs (Intel Xeon).", "Our DFT code, r²SCAN DFPT permittivity and Born charges with their ground state (16 atoms, 32 k-points, 32-point k-mesh for the density and further k-points of its own for the field's response): 28 s on 16 vCPUs (AMD EPYC).", "Together these used 35 vCPU-minutes."]}}